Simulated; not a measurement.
{"formula": "K2Mn2C12O12·2H2O", "space_group": "P2_1/c", "property": "vacancy", "of": {"defect": "K vacancy", "charge": 0}, "method": {"name": "r²SCAN+rVV10 supercell, relaxed in a fixed cell", "program": "dft", "known_error": "In 25 pure metals the vacancy's energy was 0.3 eV from the measured one on average and up to 1.1 eV off, and five vacancies other than O's in compounds with a gap were 0.2 to 1.1 eV too low; no alloy or metallic compound was checked, and of magnetic compounds only two oxides, whose O vacancies were 0.3 and 0.9 eV too high."}, "notes": ["It is in an antiferromagnetic supercell of 136 atoms that repeats every 9.3 Å.", "In the compound the chemical potential of K is at most its element's, and wherever it is lower, the vacancy costs less by as much.", "Only the neutral defect was calculated, though in a crystal with a gap a charged one may cost less.", "The remaining notes are on the crystal's structure and ground state.", "Without a U, the gap in r²SCAN+rVV10 of a compound with moments on an open d shell can be several times too narrow.", "r²SCAN+rVV10 can choose the wrong magnetic order, or give one to a crystal that really has none."], "caution": "Some of these results are doubtful; see the notes after them.", "values": {"formation_energy_with_its_atom_put_in_its_element_eV": 3.77, "the_same_with_no_atom_moved_eV": 4.31, "element_as": "bcc K (space group Im-3m)", "change_of_net_moment_muB": null}, "structure": {"cell": {"a": 8.354, "b": 10.812, "c": 9.303, "beta": 118.49}, "sites": [["K", "4e", 0.1153, 0.1746, 0.1238], ["Mn", "4e", 0.4161, 0.5967, 0.6825], ["H", "4e", 0.3724, 0.1132, 0.4796], ["H", "4e", 0.4154, 0.2522, 0.524], ["C", "4e", 0.0529, 0.5618, 0.9], ["C", "4e", 0.1162, 0.6167, 0.7872], ["C", "4e", 0.1212, 0.0108, 0.6685], ["C", "4e", 0.173, 0.5536, 0.0674], ["C", "4e", 0.2441, 0.0314, 0.8487], ["C", "4e", 0.3443, 0.6286, 0.1325], ["O", "4e", 0.0355, 0.7067, 0.7002], ["O", "4e", 0.2051, 0.522, 0.4479], ["O", "4e", 0.2473, 0.5557, 0.7873], ["O", "4e", 0.3242, 0.7346, 0.0702], ["O", "4e", 0.3733, 0.1074, 0.8873], ["O", "4e", 0.3879, 0.1744, 0.5615], ["O", "4e", 0.4938, 0.587, 0.2417]], "relaxed_in": "r²SCAN+rVV10", "starting_structure": "a measured one from the Crystallography Open Database"}, "ground_state": {"method": "r²SCAN+rVV10", "program": "dft", "energy_above_hull_meV_per_atom": 127, "magnetic_order": "antiferromagnetic"}, "notes_on_the_results": {"notes": ["Relaxing moves the nearest atoms: 7 O by 0.01 to 0.23 Å outwards; 2 H by 0.13 to 0.76 Å inwards; 1 C by 0.05 Å inwards. The distances that shorten by 0.4 Å or more, to under 3.6 Å, are 1 H–Mn from 4.22 to 3.18 Å, 1 H–O from 3.08 to 1.94 Å, 1 H–O from 2.60 to 2.20 Å, 1 C–H from 3.01 to 2.54 Å, 1 H–O from 3.14 to 2.41 Å, 1 C–H from 3.76 to 3.07 Å and 6 more, which may include new bonds. One further H atom moves by 1.3 Å.", "It has a net moment of 0.19 μB. This cell's electrons don't divide between the spins in whole numbers, as a lone defect's would, so its moment is unsure. The crystal's gap in r²SCAN+rVV10 is 1.73 eV, and the vacancy leaves 1.0 holes in the valence band or near it.", "Many real oxides, nitrides and halides trap a hole on one or two anions beside a cation's vacancy, and a functional without exact exchange tends to spread it. So such a vacancy's empty levels may lie much deeper in the gap, and nothing here shows that it is a shallow acceptor.", "The vacancy is set against the supercell relaxed without it, which lies 0.04 eV above the undistorted crystal. A learned potential (PET-OMat) gave DFT its first guess, and found no other low minimum by pushing the atoms around this vacancy. From the undistorted crystal, DFT reached the same energy."]}, "run_times": {"this_property": ["The learned potential PET-OMat, relaxations of a supercell with a vacancy (135 atoms, 1 defect position): 7.0 min on 16 vCPUs (Intel Xeon).", "r²SCAN+rVV10 relaxation in a fixed cell, 3 runs (4 k-points, spin-polarised): from 84 s (136 atoms, 11 steps) to 1.7 min (135 atoms, 11 steps) on 16 vCPUs (AMD EPYC), summing to 4.9 min.", "r²SCAN+rVV10 single point, 7 runs (spin-polarised): from 17 s (68 atoms, 8 k-points) to 95 s (136 atoms, 12 k-points) on 16 vCPUs (AMD EPYC), summing to 6.5 min.", "Together these used 4.9 vCPU-hours.", "Its runs, timed or not, include those on the perfect crystal, but not any shared ones behind its element's energy."]}}